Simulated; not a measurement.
{"formula": "In2MoTeO8", "space_group": "Cmmm", "property": "plasma frequency and Fermi velocity", "method": {"name": "r²SCAN", "program": "The DFT code and BoltzTraP2 26.3.1", "known_error": "In our tests on 28 metals, its plasma frequencies missed the measured ones by 13% in the median and were mostly too high, most of all in the magnets Fe and FeSn, at 1.7 and 2.6 times the measured."}, "notes": ["BoltzTraP2 interpolated the bands from 4421 irreducible k-points. The sums over the Fermi surface are at 300 K, without spin–orbit coupling. The plasma frequency is Drude's, unscreened. All electrons are taken to have one mean free path λ, which isn't calculated. Correlations that make electrons heavier are left out."], "caution": "Some of these results are doubtful; see the notes after them.", "structure": {"cell": {"a": 6.697, "b": 6.885, "c": 6.438}, "sites": [["In", "4k", 0, 0, 0.247], ["Mo", "2b", 0.5, 0, 0], ["Te", "2c", 0.5, 0, 0.5], ["O", "4g", 0.2154, 0, 0], ["O", "4h", 0.203, 0, 0.5], ["O", "8n", 0, 0.3183, 0.243]], "relaxed_in": "r²SCAN", "starting_structure": "a calculated one from the Alexandria database"}, "values": {"plasma_frequency_eV": 1.04, "rms_fermi_velocity_1e5_m_per_s": 3.76, "resistivity_times_mean_free_path_1e-16_ohm_m2": 193, "lowest_plasma_frequency_eV": 0.17, "highest_plasma_frequency_eV": 1.77, "resistivity_times_mean_free_path_along_best_axis_1e-16_ohm_m2": 69.6, "resistivity_times_mean_free_path_along_worst_axis_1e-16_ohm_m2": null}, "ground_state": {"method": "r²SCAN", "program": "dft", "energy_above_hull_meV_per_atom": 91, "magnetic_order": "none"}, "notes_on_the_results": {"notes": ["The plasma frequency is 1.77 eV along c, 0.32 along a and 0.17 along b, with a root mean square of 1.04. On their own k-mesh, these sums have 0.036 states per eV and atom at the Fermi level.", "The resistivity times λ is 69.6 × 10⁻¹⁶ Ω m² along c, 1100 along a and 4100 along b, with a harmonic mean of 193. A product of over 999 isn't given as a value, since it is only rough, and the k-mesh's noise can make it far too low.", "A plasma frequency under 0.2 eV may be mostly the k-mesh's noise.", "Its free electrons move almost only along one direction. Such a metal often opens a gap by a Peierls distortion, which needs a larger cell or less symmetry than the relaxation allows.", "In this method it has few carriers, whose number rests on a slight overlap of the bands, so these figures are only rough.", "The remaining notes are on the crystal's structure and ground state.", "The ground state's bands, in r²SCAN, touch or overlap only slightly, and that functional can close a real gap."]}, "run_times": {"this_property": ["r²SCAN single point with band energies, 11 runs (12 atoms, 300 k-points): from 7 s (bands at 93 k-points) to 26 s (bands at 1,590 k-points) on 16 vCPUs, summing to 2.8 min.", "BoltzTraP2, band interpolation and Boltzmann transport, 4 runs (12 atoms, 2 bands): from 4 s (93 irreducible k-points) to 20 s (1,590 irreducible k-points) on 4 vCPUs, summing to 33 s.", "BoltzTraP2, band interpolation and Boltzmann transport (12 atoms, 2 bands, 4,421 irreducible k-points): 87 s on 32 vCPUs (Intel Xeon).", "Together these used 93 vCPU-minutes."]}}